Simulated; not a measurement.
{"formula": "CsLuTe3O8", "space_group": "R-3", "property": "relaxed structure and formation energy", "method": {"name": "r²SCAN", "program": "our DFT code", "known_error": "On oxides and halides in our tests, it missed measured formation enthalpies by 0.07 eV per atom and volumes by 1% on average. Its competing phases and elements may have used any of our builds. Put on one zero, their energies agreed within 0.13 meV per atom in nine of ten, but about one magnetic run in fifty ended in another state."}, "notes": ["A learned potential took the relaxation's first steps, and DFT finished it. No distortion of lower symmetry was looked for, except any that an order of spins or orbitals brings, so the crystal may be unstable against one.", "The values with spin–orbit coupling rest on a further run, with no atom moved. All the others leave it out. In our tests on six compounds, our DFT code and VASP differed by 0.01 eV per atom on average in the coupling's effect on the formation energy.", "The hull is built from a list of measured and predicted phases of these elements, in the same method. Most of those were relaxed by a learned potential and then loosely by DFT, which in a few left the potential's cell as it was.", "A label such as Lu1 counts that element's sites, in the structure's order.", "The formation energy is relative to bcc Cs, hcp Lu (ferromagnetic in r²SCAN, unlike the real metal; the moments lower that metal by about 25 meV per Lu atom), trigonal Te and O₂ molecules.", "Our list of phases has no other structure of this formula, so none was compared.", "The gap in r²SCAN is typically 20 to 30% too narrow, by our tests."], "values": {"formation_energy_eV_per_atom": -1.805, "energy_above_hull_meV_per_atom": 0, "cohesive_energy_eV_per_atom": 4.46, "band_gap_eV": 3.78, "gap_is_direct": false, "least_direct_gap_eV": 3.84, "density_g_per_cm3": 6.09, "volume_Å3_per_atom": 17.17, "magnetic_order": "none", "formation_energy_with_spin_orbit_eV_per_atom": -1.791, "band_gap_with_spin_orbit_eV": 3.71, "least_direct_gap_with_spin_orbit_eV": 3.79, "dimensions_of_bonding": 3, "is_polar": false, "nearest_neighbours_Å": {"Te–O": 1.85, "Lu–O": 2.21, "Cs–O": 3.11}, "neighbours": {"Cs": "13 O at 3.11 to 3.82 Å", "Lu1": "6 O at 2.24 Å [LuO₆ octahedron, angles 86 to 94°]", "Lu2": "6 O at 2.21 Å [LuO₆ octahedron]", "Te": "4 O (1 at 1.85, 1 at 1.87 and 2 at 2.15 Å, the nearest two 99° apart)", "O1": "3 Te at 2.15 Å and 1 Cs at 3.38 Å", "O2": "3 Te at 2.15 Å", "O3": "1 Te at 1.87 Å, 1 Lu at 2.24 Å and 1 Cs at 3.25 Å", "O4": "1 Te at 1.85 Å, 1 Lu at 2.21 Å and 3 Cs (1 at 3.11, 1 at 3.61 and 1 at 3.82 Å)"}, "lowest_mixture_of_other_formulas": [{"formula": "Lu2Te4O11", "space_group": "C2/c", "share_of_atoms": 0.654, "formation_energy_eV_per_atom": -1.965, "structure_is_from": "the Materials Project"}, {"formula": "Cs2Te2O5", "space_group": "Pbca", "share_of_atoms": 0.346, "formation_energy_eV_per_atom": -1.461, "structure_is_from": "the Materials Project"}], "energy_above_that_mixture_meV_per_atom": -15}, "structure": {"cell": {"a": 7.318, "c": 28.879}, "sites": [["Cs", "6c", 0, 0, 0.1422], ["Lu", "3a", 0, 0, 0], ["Lu", "3b", 0, 0, 0.5], ["Te", "18f", 0.0009, 0.493, 0.94], ["O", "6c", 0, 0, 0.2591], ["O", "6c", 0, 0, 0.3815], ["O", "18f", 0.0075, 0.2453, 0.9523], ["O", "18f", 0.0468, 0.5379, 0.1232]], "relaxed_in": "r²SCAN", "before_relaxation": {"source": "a guess, made by putting other elements into another crystal's structure, and relaxing or resizing it with learned potentials", "space_group": "R-3", "cell": {"a": 7.321, "c": 28.856}, "sites": [["Cs", "6c", 0, 0, 0.1414], ["Lu", "3a", 0, 0, 0], ["Lu", "3b", 0, 0, 0.5], ["Te", "18f", 0.0011, 0.4932, 0.94], ["O", "6c", 0, 0, 0.2581], ["O", "6c", 0, 0, 0.381], ["O", "18f", 0.0091, 0.2461, 0.9532], ["O", "18f", 0.0477, 0.5431, 0.1236]]}}, "notes_on_the_results": {"notes": ["Through its 6 O, each Lu shares corners with 6 Te. Through its 4 O, Te shares corners with 2 Lu and 4 Te (Te–O–Te 116 to 118°). That count leaves out Cs.", "The relaxed crystal is itself among the listed phases, one built by analogy with a form of CsYTe₃O₈.", "No moments survive from a start with parallel spins.", "The band gap is indirect, from a point near k = (0.01, 0.38, 0.38) to a point near k = (0.33, 0.3, 0.4). At their nearest, the two edges' k-points lie 0.28 Å⁻¹ apart. The least direct gap lies at a point near k = (0.48, −0.19, 0.17). Here k is in the reciprocal axes of the conventional cell."]}, "run_times": {"relaxation_and_ground_state": ["The learned potential PET-MAD, first guess at the structure, which DFT may not use (26 atoms): 32 s on 4 vCPUs (Intel Xeon).", "Our DFT code, r²SCAN single point, 2 runs (26 atoms): 14 s (16 k-points) and 26 s (25 k-points, spin-polarised) on 4 vCPUs (Intel Xeon).", "Our DFT code, r²SCAN single point (26 atoms, 81 k-points): 5 s on 16 vCPUs (AMD EPYC).", "Our DFT code, r²SCAN relaxation (26 atoms, 25 k-points, 6 steps): 6 s on 16 vCPUs (AMD EPYC).", "Our DFT code, r²SCAN single point with band energies, 3 runs (26 atoms, 25 k-points): from 18 s (bands at 45 k-points) to 29 s (bands at 52 k-points) on 16 vCPUs (Intel Xeon), summing to 66 s.", "Our DFT code, r²SCAN+SOC single point with band energies (26 atoms, 16 k-points, bands at 12 k-points): 10 s on 16 vCPUs (AMD EPYC).", "Together these used 28 vCPU-minutes."]}}